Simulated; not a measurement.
{"property": "migration barrier of a dopant or an impurity", "host": "TiO2", "host_structure": "rutile", "guest": "Co", "defect": "interstitial Co", "charge": 3, "unpaired_electrons": 0, "choice_of_charge": "A rough first look in r²SCAN tried the charges +3, +2, +1 and 0, and set aside 0, for which it had no lowest form that held its carriers. This one was taken as the lowest of the rest over part of the gap. It needn't be the stable one at a given Fermi level.", "definition": "The highest point of the lowest path that was found on which the guest can travel without end in at least one direction, counted from the defect's lowest form (a form is a relaxed local minimum), at a fixed charge and spin. As for diffusion in equilibrium, the path needn't pass through that form, though a guest that starts there has to get out of it first. The guest may take a host atom's site while that atom stays beside it (within 3.3 Å for the lowest form, unless the path has a lower one, and about 4.5 Å on the way, or 0.3 Å more in the larger cell). It leaves out the energy to form the defect, and any trapping at others.", "method": "Plane-wave PAW DFT in our DFT code, on the host's r²SCAN lattice, with the supercell fixed and all atoms free. Forms were relaxed from many starts and joined by climbing-image elastic bands, in r²SCAN at 420 eV, in 72 sites with one mean-value k-point. The search then went on from its low forms and hops in 270 sites with one mean-value k-point. In all it took 207 relaxations and 148 bands in r²SCAN. r²SCAN's barrier is from single points on the deciding structures, at 520 eV with 2×2×2 k-points. HSE06's adds to each of those the change from r²SCAN to HSE06 in the 72-site cell, where both relaxed the forms and the bands. HSE06 had no search of its own. The barrier has no spin polarisation. Single points at 420 eV, with the searches' k-points, then tested the lowest form and the highest saddle against r²SCAN's triplet and, if that lay under 2.5 eV above, against a start with opposite spins. Warnings about magnetism can come from those. A charged cell has a uniform background, and no correction, which would nearly cancel in a barrier. There is no zero-point, thermal, spin–orbit or added dispersion term.", "known_errors": "Against measured barriers of interstitials, r²SCAN missed 13 in covalent semiconductors, mostly silicon, by 0.11 eV on average (at worst 0.75 too low); 5 of H, Li and He in TiO₂, SnO₂ and In₂O₃ by 0.42 eV on average (at worst 1.15 too low); and 10 loosely measured ones, most in nitrides, by 0.43 eV on average (at worst 1.15 too low). HSE06 did about as well. None was of a halogen or in HfO₂, ZrO₂ or Al₂O₃, and a measured barrier can include trapping or be along a harder direction. The search can miss a lower form or path. A second one, with other random starts and twice the effort, moved 3 of 97 barriers by over 0.1 eV. VASP, on the same structures, came within 0.02 eV of 18 r²SCAN barriers of closed-shell defects in hosts with a gap, on average, and 0.11 at worst.", "doubts": ["Some of these results are doubtful; see the notes after them."], "migration_barrier_eV": {"r2SCAN": 2.44, "HSE06": 2.13}, "r2SCAN_barrier_is_for_travel": "along [0 0 1]", "directions": {"about": "These are r²SCAN's as relaxed, and those by extent count from form A. Directions and planes are in the conventional cell, and stand for their equivalents, which together may span more dimensions than one path does. All but the lowest had a lighter search, and so are upper bounds.", "r2SCAN_barriers_by_extent_of_travel_eV": {"along [0 0 1]": 2.44, "in all three dimensions": 2.74}}, "path": {"about": "Structures and energies here are r²SCAN's as relaxed, before the final single points, and energies count from form A. A letter stands for all of a form's copies by symmetry, and a hop may be taken either way. Up to five of the lowest forms are listed, with those on the path. Other atoms than those named may lie well off their sites.", "forms": {"A": {"r2SCAN_energy_eV": 0.0, "is": "Co between the sites. Nearest to the guest are 6 O at 1.84 to 1.94 Å."}, "B": {"r2SCAN_energy_eV": 1.1, "is": "Co between the sites. Nearest to the guest are 6 O at 1.84 to 1.97 Å."}, "C": {"r2SCAN_energy_eV": 1.29, "is": "Co on a site of Ti, with a displaced Ti atom 2.4 Å from it. Nearest to the guest are 6 O at 1.87 to 1.99 Å."}, "D": {"r2SCAN_energy_eV": 1.31, "is": "Co on a site of Ti, with a displaced Ti atom 2.6 Å from it. Nearest to the guest are 6 O at 1.87 to 2.01 Å."}, "E": {"r2SCAN_energy_eV": 1.61, "is": "Co between the sites. Nearest to the guest are 6 O at 1.83 to 1.94 Å."}}, "hops": [{"hop": 1, "between": ["A", "A"], "largest_moves": "Co by 1.5 Å", "r2SCAN_energies_along_it_eV": [0.01, 0.7, 2.44, 0.77, 0.0], "is_the_highest": true}], "a_sequence_of_hops_that_repeats": [1], "at_the_highest_saddle": "Nearest to the guest are 4 O at 1.79 to 1.80 Å."}, "other_spins_with_energies_over_this_lowest_form": [{"unpaired_electrons": 2, "lowest_form_eV": {"r2SCAN": 0.49, "HSE06": 0.31}, "top_of_its_path_eV": {"r2SCAN": 1.09, "HSE06": 0.88}}, {"unpaired_electrons": 4, "lowest_form_eV": {"r2SCAN_in_the_smaller_cell": 0.91}, "top_of_its_path_eV": {"r2SCAN_in_the_smaller_cell": 1.37}}], "r2SCAN_as_relaxed_by_sites_in_the_supercell_eV": {"72": 2.53, "270": 2.44, "72, for the larger cell's form and saddle": 2.59}, "structures": {"about": "The cells are the host's r²SCAN ones. The atoms are those within 4.5 Å of the guest, in Å from it, as r²SCAN relaxed them. The saddle needn't lie beside the lowest form.", "space_group": "P4_2/mnm (136)", "conventional_cell_ang": [[4.597, 0.0, 0.0], [0.0, 4.597, 0.0], [0.0, 0.0, 2.953]], "supercell_ang": [[13.791, 0.0, 0.0], [0.0, 13.791, 0.0], [0.0, 0.0, 14.767]], "lowest_form": ["Co 0.00 0.00 0.00", "O -1.02 -1.53 0.00", "O 1.02 1.53 0.00", "O 1.22 -0.76 -1.31", "O -1.22 0.76 -1.31", "O 1.22 -0.76 1.31", "O -1.22 0.76 1.31", "Ti 2.59 0.05 0.00", "Ti -2.59 -0.05 0.00", "Ti 0.00 -2.44 1.50", "Ti 0.00 -2.44 -1.50", "Ti 0.00 2.44 -1.50", "Ti 0.01 2.44 1.50", "O 0.92 -3.20 0.00", "O -0.92 3.20 0.00", "O -0.90 -1.43 2.95", "O 0.90 1.43 2.95", "O -0.90 -1.43 -2.95", "O 0.90 1.43 -2.95", "O -3.24 -0.88 1.53", "O 3.24 0.88 1.53", "O -3.24 -0.88 -1.53", "O 3.24 0.88 -1.53", "Ti -2.23 -0.05 2.98", "Ti 2.24 0.05 2.98", "Ti -2.24 -0.06 -2.99", "Ti 2.24 0.06 -2.99", "O -3.71 1.41 0.00", "O 3.71 -1.41 0.00", "O -1.39 -3.74 1.48", "O -1.39 -3.74 -1.48", "O 1.39 3.74 1.48", "O 1.39 3.74 -1.48", "O 0.93 -3.18 2.95", "O -0.93 3.18 2.95", "O 0.93 -3.18 -2.95", "O -0.93 3.18 -2.95"], "highest_saddle": ["Co 0.00 0.00 0.00", "O -0.92 -1.40 -0.65", "O 0.92 1.40 -0.65", "O 1.39 -0.92 0.65", "O -1.40 0.92 0.65", "Ti 2.59 0.02 -0.78", "Ti -2.59 -0.02 -0.78", "Ti -0.02 2.59 0.78", "Ti 0.02 -2.59 0.78", "O 1.41 -0.88 -2.17", "O -1.41 0.88 -2.17", "O 0.88 1.41 2.18", "O -0.88 -1.41 2.18", "Ti 2.36 0.05 2.28", "Ti -0.05 2.37 -2.27", "Ti -2.37 -0.05 2.28", "Ti 0.05 -2.37 -2.27", "O 3.23 0.90 0.76", "O -0.90 3.23 -0.75", "O -3.23 -0.90 0.76", "O 0.90 -3.23 -0.75", "O 0.88 1.39 -3.68", "O -0.88 -1.39 -3.68", "O -1.39 0.88 3.68", "O 1.39 -0.88 3.68", "O 3.22 0.91 -2.26", "O -3.22 -0.91 -2.26", "O 0.91 -3.22 2.26", "O -0.91 3.22 2.26", "O 1.40 3.75 0.74", "O -1.40 -3.75 0.74", "O 3.75 -1.40 -0.74", "O -3.75 1.40 -0.74", "Ti 2.20 -0.03 -3.67", "Ti -2.20 0.02 -3.67", "Ti -0.03 -2.21 3.68", "Ti 0.02 2.21 3.68"]}, "notes_on_the_results": {"doubts": ["1 of the search's elastic bands or relaxations gave no result, which could hide a lower path.", "The test that the top is a first-order saddle didn't settle.", "At the highest saddle the closed shell isn't the lowest electronic state. With opposite spins free to part, and no net moment, a single point is lower in r²SCAN by 1.03 eV; in HSE06, on r²SCAN's structure in the smaller cell, by 0.76 eV; in HSE06, at its own highest saddle in the smaller cell, by 0.76 eV. In r²SCAN a state with two unpaired electrons is 1.32 eV lower than the closed shell. The barrier as calculated is the closed shell's, and so may be too high.", "If the spin changes on the way, to 2 unpaired electrons, the barrier in r²SCAN could be as low as 1.09 eV. The crossing between the spins wasn't calculated.", "If the spin changes on the way, to 2 unpaired electrons, the barrier in HSE06 could be as low as 0.88 eV. The crossing between the spins wasn't calculated.", "If the spin changes on the way, to 4 unpaired electrons, the barrier in r²SCAN in the smaller cell could be as low as 1.37 eV. The crossing between the spins wasn't calculated."]}, "warnings_in_any_run_including_those_set_aside": {"cutoff_below_recommended": "The cutoff of 420 eV is below the recommended 500 eV.", "changed_orbitals": "An atom's p, d or f electrons moved to other orbitals or atoms between two SCF runs.", "changed_spin": "The magnetic moment of an atom or the cell changed by 0.3 Bohr magnetons between two SCF runs.", "neb_electronic_states": "The barrier may be based on energies from two different electronic states.", "neb_end_point": "The last end point is at least 0.095 eV higher than another geometry on the same side of the energy maximum, so the barrier from this end point is underestimated.", "barrier_in_doubt": "Irregular forces or failed SCFs left it unclear whether the highest-energy image is a first-order saddle point.", "lost_moment": "An atom or the cell lost its initial magnetic moment."}, "run_times": ["a first look at one charge, with several r²SCAN relaxations side by side, in our DFT code (73 atoms): 623 s on 16 vCPUs (AMD EPYC).", "a stretch of the search, which is many r²SCAN relaxations and elastic bands, in our DFT code, 8 runs (73 to 271 atoms): 1,683 to 9,603 s each on 16 vCPUs (AMD EPYC).", "r²SCAN single point, in our DFT code, 12 runs (73 atoms): 11 to 21 s each on 16 vCPUs (AMD EPYC).", "r²SCAN single point, at the higher cutoff and on the finer mesh, in our DFT code, 4 runs (271 atoms): 391 to 841 s each on 16 vCPUs (AMD EPYC, Intel Xeon).", "relaxations in r²SCAN and then in HSE06, in our DFT code, 2 runs (73 atoms): 72 to 262 s each on 16 vCPUs (AMD EPYC).", "elastic bands in r²SCAN and then in HSE06, with their ends' relaxations, in our DFT code, 2 runs (73 atoms): 555 to 1,519 s each on 16 vCPUs (AMD EPYC).", "HSE06 single point, in our DFT code, 2 runs (73 atoms): 49 to 69 s each on 16 vCPUs (AMD EPYC).", "r²SCAN single points that test a closed shell against spin-polarised states, in our DFT code (271 atoms): 1,020 s on 16 vCPUs (AMD EPYC).", "r²SCAN and HSE06 single points that test a closed shell against spin-polarised states, in our DFT code, 2 runs (73 atoms): 295 to 400 s each on 16 vCPUs (AMD EPYC).", "a stretch of the search, which is many r²SCAN relaxations and elastic bands, in our DFT code, 3 runs (271 atoms): 3,009 to 8,313 s each on 32 vCPUs (AMD EPYC)."]}